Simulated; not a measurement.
{"formula": "Sc2AuGa", "space_group": "P4/mmm", "property": "electron–phonon coupling and superconductivity", "method": {"name": "An attempt at harmonic phonons and their coupling to the electrons by linear response in r²SCAN, without spin–orbit coupling", "program": "dft", "known_error": "In our tests, several metals that have been made had an imaginary phonon in PBEsol, and of the 48 that didn't, three had one in r²SCAN."}, "values": {"electron_phonon_coupling_lambda": null, "superconducting_temperature_K": null}, "structure": {"cell": {"a": 3.329, "c": 6.907}, "sites": [["Sc", "2g", 0, 0, 0.2499], ["Au", "1c", 0.5, 0.5, 0], ["Ga", "1d", 0.5, 0.5, 0.5]], "relaxed_in": "r²SCAN", "starting_structure": "a calculated one from the Alexandria database"}, "ground_state": {"method": "r²SCAN", "program": "dft", "energy_above_hull_meV_per_atom": 23, "magnetic_order": "none"}, "notes_on_the_results": {"notes": ["No value is given. In r²SCAN it has an imaginary harmonic phonon, of 3.8i meV at q = (0.25, 0, 0.5) in the reciprocal axes of the cell that is given. The crystal may distort, or be held by its atoms' own motion, or the functional may be wrong. A mode this small can also come from too few k-points. In that phonon, Au has 45% of the atoms' mean square displacement, Sc 33% and Ga 21%. That displacement is 62% along c and 38% in the plane of a and b. Of the mean square motion between Au and its nearest neighbours (Sc), 7% is along the bonds and the rest across them. Spin–orbit coupling is left out, which may matter with Au."]}, "run_times": {"this_property": ["r²SCAN single point (4 atoms, 128 k-points): 6 s on 4 vCPUs (Intel Xeon).", "r²SCAN relaxation (4 atoms, 486 k-points, 5 steps): 14 s on 4 vCPUs (Intel Xeon).", "r²SCAN relaxation (4 atoms, 2,700 k-points, 6 steps): 12 s on 16 vCPUs (Intel Xeon).", "r²SCAN DFPT electron–phonon coupling with its ground state, Boltzmann resistivity and Eliashberg equations, stopped early after an imaginary phonon (4 atoms, 432 k-points, 16-point q-mesh): 55 s on 16 vCPUs (Intel Xeon).", "Together these used 19 vCPU-minutes."]}}